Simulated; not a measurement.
{"step": "Rh(hfac)* → Rh* + hfac*", "abbreviations": {"hfac": "hexafluoroacetylacetonate, C5HO2F6"}, "face": "Rh(100)", "about": "Part of a network of reactions for the thermal atomic layer deposition of Rh on itself. The slab was cut from the crystal at rev-vdW-DF2's lattice (a = 3.811 Å), and is 7.6 Å thick, with its lowest 60% of atoms held. In rev-vdW-DF2 its surface energy is 14% above that of the lowest face that was tried, (111). In rev-vdW-DF2's tests of this slab with Cl, CO and an adatom, a finer k-mesh than the energies' moved an energy of adsorption by up to 0.01 eV (0.6%), a wider cell (where the site was the same) by 0.007 eV (0.4%), and more held layers by 0.02 eV (1.1%), where the percentages are of those energies' mean size.", "method": "Plane-wave PAW DFT in our DFT code. rev-vdW-DF2 made the structures and vibrations, from starts that learned potentials proposed, and r²SCAN+rVV10, optB88-vdW and RPBE are single points on those structures. optB88-vdW is close kin to rev-vdW-DF2, so their agreement shows little, and RPBE has no dispersion, so it binds large fragments too weakly. A star marks what is adsorbed. Each fragment is alone in its cell on a clean face, where a film that grows is crowded and rough. Energies are electronic, with no zero-point energy unless they say so. The slab is Rh125, with its lowest 75 atoms held, in a cell of 1.82 nm² by 25 Å, with a dipole correction. Its k-mesh is 2×2 shifted for structures and 3×3 shifted for energies, which are extrapolated from a Gaussian smearing of 0.2 eV. Each energy had a search for lower electronic states. rev-vdW-DF2's also tested for a magnet, and the other methods have spin only where it found one. Wavenumbers are with the slab held still, so by the reduced mass the stretch of a bond to one of its atoms is too low, by up to about half where that atom is much the lighter. Reactants and products are each at their lowest found, and apart, from runs that aren't among those timed here. Atoms count as bonded within 1.22 times the sum of their covalent radii plus 0.1 Å, and hollows of different stacking aren't told apart.", "search": "The learned potential PET-MAD began 32 scans, and refined the lowest, which it also tried at 24 other places. Another learned potential climbed from 32 copies of the lowest tops. A second search began from a low pose of Rh(hfac)* that DFT had relaxed. DFT tried 3 of the lowest paths, and a lower one may exist. Moves between sites and conformers are taken to be faster than the step. One calculator jumped between all these structures, which is the likely cause of any warning on its trajectory's energy.", "known_errors": ["Against 15 barriers of small molecules on Ru, Rh, Ir and NiAl, derived from measurements (three are those of functionals that match molecular beams, one of them RPBE), the mean absolute error was 0.41 eV (46% of the mean size) in rev-vdW-DF2, 0.50 (55%) in r²SCAN+rVV10, 0.35 (39%) in optB88-vdW and 0.16 (18%) in RPBE. On average rev-vdW-DF2 put the 7 from the gas 0.56 eV (77%) too low, the 5 splittings on the surface 0.29 eV (31%) too low and the 3 recombinations 0.28 eV (22%) too high. In rev-vdW-DF2, 29 differences between them of over 0.2 eV (0.87 on average) were 58% off, and 86% had the right sign. So rev-vdW-DF2 missed our pass mark (0.2 eV and 25%, with differences under 50% off and 85% right in sign). RPBE met it. Trends between faces are barely tested. No measured case had a halogen, a precursor or a large ligand, or was on Mo or a silicide.", "In all 26 whole reactions that were checked against tabulated enthalpies (of metal halides, carbonyls and RuO₄), all four methods put the way from the gaseous precursor to the film too far uphill, by a mean 1.6 to 1.9 eV a molecule (47% to 57% of the mean size). Their spread doesn't show this error, and how it's shared among the steps is unknown.", "A random 162 steps were searched again on PET-MAD alone, about three times as hard and from another seed. In rev-vdW-DF2 its top was over 0.1 eV lower (about 14% of a typical barrier) in 24, and that much higher in 11. Only 10 of the lower ones were converged saddles that lead to the products, and those were at most 0.5 eV lower.", "As a test of the program alone, VASP made r²SCAN+rVV10 single points on the same structures for 1099 steps of smaller fragments without spin. Its barriers differed from our DFT code's by a mean 0.004 eV (0.6% of their mean size), and by at most 0.03."], "outcome": "The top is a saddle that was converged on DFT's forces, with a negative curvature along its mode. DFT relaxations from its two sides gave the structures before and after it. Those could stop at 0.05 eV/Å, so either may be a shelf and no true minimum.", "top_above_the_reactants_eV": {"rev-vdW-DF2": 0.33, "r²SCAN+rVV10": 0.31, "optB88-vdW": 0.32, "RPBE": 0.39, "range": "0.08 eV, 24% of their mean size (0.02 eV without RPBE)"}, "reaction_energy_eV": {"rev-vdW-DF2": -0.06, "r²SCAN+rVV10": -0.02, "optB88-vdW": -0.07, "RPBE": -0.18, "range": "0.16 eV, of values near zero (0.05 eV without RPBE)", "signs": "too near zero to tell"}, "rates": {"about": "By transition-state theory, at kT/h over the highest in free energy of the top and the two sides, with no tunnelling, diffusion or count of equivalent paths. Where two fragments meet, a constant is per site, and is to be multiplied by both coverages. The adsorbate's atoms vibrate harmonically on a rigid slab, with imaginary modes and those under 50 cm⁻¹ raised to that, which understates the entropy of what is loosely bound.", "°C": [200, 300, 400], "forward": {"rev-vdW-DF2_zero_point_change_to_the_top_eV": -0.01, "rev-vdW-DF2_prefactor_over_the_top_at_300_°C_per_s": "1.7e+12", "log10_rate_constant_per_s": {"rev-vdW-DF2": [8.8, 9.4, 9.8], "r²SCAN+rVV10": [9.0, 9.6, 10.0], "optB88-vdW": [8.9, 9.5, 9.9], "RPBE": [8.2, 8.9, 9.4], "range": [0.8, 0.7, 0.6], "range_without_RPBE": [0.2, 0.2, 0.2]}}, "backward": {"rev-vdW-DF2_zero_point_change_to_the_top_eV": -0.01, "rev-vdW-DF2_prefactor_over_the_top_at_300_°C_per_s": "1.4e+12", "log10_rate_constant_per_s": {"rev-vdW-DF2": [8.1, 8.8, 9.3], "r²SCAN+rVV10": [8.8, 9.4, 9.8], "optB88-vdW": [8.1, 8.8, 9.3], "RPBE": [6.3, 7.3, 8.0], "range": [2.5, 2.1, 1.8], "range_without_RPBE": [0.7, 0.6, 0.5]}}}, "in_rev-vdW-DF2": {"apart": {"Rh(hfac)*": "Rh to 4 Rh; O to 1 Rh (×2); C to 1 Rh (×2); C to 2 Rh", "Rh*": "Rh to 4 Rh", "hfac*": "O to 1 Rh (×2); C to 1 Rh (×2); C to 2 Rh"}, "along_the_path": {"before": {"eV_against_the_top_on_the_structures_mesh": -0.32, "parting_Rh1–O2_Å": 2.39, "bonded": "Rh to 4 Rh; O to 1 Rh (×2); C to 1 Rh (×2); C to 2 Rh"}, "top": {"eV_against_the_top_on_the_structures_mesh": 0.0, "parting_Rh1–O2_Å": 2.92, "bonded": "Rh to 4 Rh; O to 1 Rh; C to 1 Rh (×3); O to 2 Rh"}, "after": {"eV_against_the_top_on_the_structures_mesh": -0.03, "parting_Rh1–O2_Å": 3.11, "bonded": "Rh to 4 Rh; O to 2 Rh (×2); C to 1 Rh (×3)"}}, "at_the_top": {"bonds_to_the_slab_Å": {"Rh1–Rh(s)": [2.5, 2.54, 2.54, 2.55], "O2–Rh(s)": [2.04], "C3–Rh(s)": [2.21], "C4–Rh(s)": [2.11], "C6–Rh(s)": [2.21], "O7–Rh(s)": [2.1, 2.36]}, "own_bonds_Å": {"O2–C3": 1.36, "C3–C4": 1.47, "C4–C6": 1.46, "C6–O7": 1.35, "C6–C8": 1.54, "C8–F9": 1.36, "C8–F10": 1.35, "C8–F11": 1.35, "C3–C12": 1.54, "C12–F13": 1.36, "C12–F14": 1.35, "C12–F15": 1.36}, "bader_charge_e": -1.09, "bader_charges_e": {"Rh1": 0.08, "O2": -0.97, "C3": 0.53, "C4": -0.09, "C6": 0.56, "O7": -0.98, "C8": 1.74, "F9": -0.64, "F10": -0.61, "F11": -0.64, "C12": 1.73, "F13": -0.65, "F14": -0.64, "F15": -0.61}, "work_function_eV": {"clean": 5.37, "with_it": 5.45}, "d_band_centre_of_the_bonded_atoms_when_clean_eV": -1.69, "largest_move_of_a_slab_atom_Å": 0.17, "wavenumbers_cm-1": "29i 47 54 57 67 80 95 107 121 146 175 179 181 220 246 296 300 358 390 440 452 458 488 511 545 561 598 625 671 714 765 795 869 960 996 1053 1069 1090 1093 1151 1183 1192 1237 1374 3057", "structure_Å": "Rh1 0.00 0.00 1.68; O2 1.80 2.29 1.82; C3 3.15 2.25 1.98; C4 3.83 3.55 2.10; H5 4.78 3.52 2.65; C6 3.25 4.88 2.00; O7 1.96 5.18 1.72; C8 3.87 5.89 2.99; F9 3.56 7.18 2.68; F10 3.37 5.65 4.22; F11 5.21 5.80 3.07; C12 3.55 1.27 3.11; F13 2.99 0.05 2.95; F14 4.89 1.12 3.20; F15 3.12 1.75 4.31; Rh(s) -1.33 -1.33 0.04; Rh(s) -1.34 1.40 0.04; Rh(s) 1.40 -1.33 0.03; Rh(s) 1.40 1.36 0.06; Rh(s) 4.04 1.48 0.12; Rh(s) 4.18 4.18 0.12; Rh(s) 1.33 4.06 0.06; Rh(s) 1.41 6.79 0.08"}}, "notes": ["Whatever has over nine atoms other than H is in a wider cell than the rest. Each energy is taken against its own cell's clean slab."], "run_times": ["a search for a fragment's poses with the learned potential PET-MAD (140 atoms): 1,819 s on 16 vCPUs (AMD EPYC).", "a search for a step's saddles with the learned potential PET-MAD, 2 runs (140 atoms): 3,654 to 4,299 s each on 16 vCPUs (AMD EPYC).", "rev-vdW-DF2 search for a saddle and its ends in our DFT code, with the learned potential PET-MAD choosing the steps, 4 runs (140 atoms): 579 to 3,180 s each on 16 vCPUs (AMD EPYC, Intel Xeon).", "rev-vdW-DF2 relaxation of a slab in our DFT code (125 atoms): 209 s on 16 vCPUs (Intel Xeon).", "a run of our DFT code that needed more memory, 2 runs (125 to 140 atoms): 383 to 912 s each on 16 vCPUs (AMD EPYC, Intel Xeon).", "rev-vdW-DF2 single point on a slab in our DFT code, with a search for lower electronic states, 2 runs (125 to 140 atoms): 404 to 1,073 s each on 32 vCPUs (AMD EPYC, Intel Xeon).", "r²SCAN+rVV10 single point on a slab in our DFT code, with a search for lower electronic states, 2 runs (125 to 140 atoms): 397 to 561 s each on 16 vCPUs (AMD EPYC, Intel Xeon).", "optB88-vdW single point on a slab in our DFT code, with a search for lower electronic states, 2 runs (125 to 140 atoms): 151 to 452 s each on 16 vCPUs (AMD EPYC, Intel Xeon).", "RPBE single point on a slab in our DFT code, with a search for lower electronic states, 2 runs (125 to 140 atoms): 217 to 285 s each on 16 vCPUs (AMD EPYC, Intel Xeon).", "rev-vdW-DF2 single point on a slab in our DFT code, with a search for lower electronic states (125 atoms): 210 s on 16 vCPUs (Intel Xeon).", "searches for saddles and their ends with a learned potential, and not DFT (140 atoms): 24 s on one shared H100.", "rev-vdW-DF2 force constants of an adsorbate by finite differences in our DFT code, 3 runs (140 atoms): 1,303 to 2,596 s each on 16 vCPUs (AMD EPYC, Intel Xeon)."]}